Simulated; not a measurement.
{"formula": "RuGe", "space_group": "P2_13", "property": "point defect", "of": {"defect": "interstitial H"}, "method": {"name": "HSE06 supercell at one k-point, with the atoms held where r²SCAN left them after a search in PBEsol, and corrected for its size", "program": "VASP 6.6.1, with our DFT code for the band gap and the permittivities, our DFT code for the step to the valence-band top, and pydefect 0.10.1 for the correction", "known_error": "Hydrogen's levels were 0.09 eV from measured ones on average in eight semiconductors. Any check of this hybrid's levels against measurement, here or in the notes, used r²SCAN's step from the supercell's highest filled level to the valence-band top. None was repeated with the hybrid's own step, which is used here. That step is calculated in our DFT code, and is taken to be the same in VASP."}, "notes": ["Charges from +1 to −1 were calculated, in a supercell of 64 atoms whose images lie 9.7 Å apart. There, at one mean-value k-point, away from Γ, VASP relaxed twelve defect structures with PBEsol, and then, with r²SCAN, the best at each charge that the defect held. A relaxation stops, often at its first step in the second functional, once it is predicted to gain under 4 meV more in the first or 8 meV in the second, and that gain is counted. One that runs out of steps may have up to 50 meV left. The size correction (after Kumagai and Oba) uses a static permittivity of 54, from our DFT code's perturbation theory with r²SCAN. That functional gives this crystal a direct gap of only 0.29 eV, so the permittivity is a rough one, from a coarse k-mesh that avoids the points of high symmetry.", "Only the nearest neighbours are listed, so longer bonds may be left out.", "The remaining notes are on the crystal's structure and ground state.", "In an intermetallic compound, boride, carbide or silicide of a transition metal, the gap in r²SCAN can be too wide as well as too narrow."], "caution": "Some of these results are doubtful; see the notes after them.", "structure": {"cell": {"a": 4.854}, "sites": [["Ru", "4a", 0.3727, 0.3727, 0.3727], ["Ge", "4a", 0.6639, 0.6639, 0.6639]], "relaxed_in": "r²SCAN", "starting_structure": "a calculated one from the Materials Project"}, "values": {"host_band_gap_eV": 0.61, "stable_charges": [1, 0], "transition_levels": [{"charges": "+1/0", "above_valence_band_eV": null, "below_conduction_band_eV": null}]}, "ground_state": {"method": "r²SCAN", "program": "our DFT code", "energy_above_hull_meV_per_atom": 7, "magnetic_order": "none"}, "notes_on_the_results": {"notes": ["VASP then ran HSE06 on two of the defect's structures and on the perfect cell, with the atoms held. Those are the states that were stable in r²SCAN or might become so, and the hybrid hasn't tested any other charge. The valence-band top is the perfect cell's highest level, moved by HSE06's own step from its k-point to the true top, and the gap of 0.6 eV is HSE06's by our DFT code. The step from the perfect cell's highest filled level to the valence-band top is 0.13 eV, by two HSE06 runs in our DFT code on r²SCAN's structures: the perfect supercell at its one k-point, and the crystal's own cell on a k-mesh. Having only one k-point shifts that level, usually downwards through the exact exchange, and counting the step from it cancels that error.", "A carrier that is widely spread in r²SCAN isn't shown to be localised in the hybrid. In so small a cell its exchange with itself and the size correction then make its level too deep, so that isn't settled.", "As the Fermi level rises through the gap, the defect's charge goes from +1 to 0. (+1/0) isn't settled, and came out 0.40 eV above the valence-band top and 0.21 eV below the conduction-band bottom. No negative state was found to be stable in the gap.", "Counting from the valence-band top, the study from r²SCAN's energies, in the same gap, has (+1/0) not settled.", "At a charge of +1, it has 3 Ru at 1.84 Å. At a charge of 0, with one unpaired electron and 64% of the atoms' spin on six Ru, it has 3 Ru at 1.84 Å.", "The remaining notes are on the crystal's structure and ground state.", "Learned potentials relaxed some other structures of this formula and put them higher, and DFT didn't calculate them, so one may still be lower."]}, "run_times": {"this_property": ["Our DFT code, r²SCAN single point (8 atoms, 5×5×5 k-mesh): 4 s on 4 vCPUs (AMD EPYC 9R45).", "Our DFT code, HSE06 single point with band energies, 4 runs (8 atoms, 128 k-points): from 33 s (bands at 2 k-points) to 2.5 min (bands at 15 k-points) on 16 vCPUs (AMD EPYC), summing to 7.3 min.", "Our DFT code, r²SCAN single point with band energies (8 atoms, 250 k-points, bands at 4 k-points): 8 s on 4 vCPUs (AMD EPYC).", "Our DFT code, r²SCAN DFPT permittivity and Born charges with their ground state (8 atoms, 5×5×5 k-mesh): 4.9 min on 4 vCPUs (AMD EPYC).", "Our DFT code, r²SCAN DFPT Γ-point phonons with their ground state (8 atoms, 5×5×5 k-mesh): 17 min on 4 vCPUs (AMD EPYC).", "pydefect, finite-size charge corrections, 13 runs: 2 to 3 s each on 4 vCPUs (AMD EPYC), summing to 29 s.", "Our DFT code, HSE06 single point of the perfect supercell for the step to the valence-band top (64 atoms, 1 k-point): 60 s on 16 vCPUs (Intel Xeon).", "Our DFT code, HSE06 single point with band edges for the step to the valence-band top (8 atoms, 125 k-points): 70 s on 16 vCPUs (Intel Xeon).", "Its runs, timed or not, include those on the perfect crystal, and the semilocal search for the defect's structures."]}}